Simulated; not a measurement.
{"formula": "Mg3HfZr2N6", "space_group": "C2/m", "property": "relaxed structure and formation energy", "method": {"name": "r²SCAN", "program": "dft", "known_error": "On compounds other than oxides and halides in our tests, it missed measured formation enthalpies by 0.06 eV per atom and volumes by 1.6% on average. Its competing phases and elements may have used any of our builds. Put on one zero, their energies agreed within 0.13 meV per atom in nine of ten, but about one magnetic run in fifty ended in another state."}, "notes": ["A learned potential took the relaxation's first steps, and DFT finished it. No distortion of lower symmetry was looked for, except any that an order of spins or orbitals brings, so the crystal may be unstable against one.", "The values with spin–orbit coupling rest on a further run, with no atom moved. All the others leave it out.", "The hull is built from a list of measured and predicted phases of these elements, in the same method. Most of those were relaxed by a learned potential and then loosely by DFT, which in a few left the potential's cell as it was.", "In our tests the cohesive energies of 22 transition metals missed by 0.4 eV per atom on average, and a compound carries its elements' errors in proportion.", "A label such as Mg1 counts that element's sites, in the structure's order.", "The formation energy is relative to hcp Mg, hcp Hf, ω-Zr (lower in r²SCAN than its usual form) and N₂ molecules.", "Our list of phases has no other structure of this formula, so none was compared.", "The gap in r²SCAN is typically 20 to 30% too narrow, by our tests."], "values": {"formation_energy_eV_per_atom": -1.62, "energy_above_hull_meV_per_atom": 13, "cohesive_energy_eV_per_atom": 5.92, "band_gap_eV": 1.48, "gap_is_direct": false, "least_direct_gap_eV": 1.79, "density_g_per_cm3": 6.3, "volume_Å3_per_atom": 11.38, "magnetic_order": "none", "formation_energy_with_spin_orbit_eV_per_atom": -1.62, "band_gap_with_spin_orbit_eV": 1.45, "least_direct_gap_with_spin_orbit_eV": 1.79, "dimensions_of_bonding": 3, "is_polar": false, "nearest_neighbours_Å": {"Hf–N": 2.2, "Zr–N": 2.22, "Mg–N": 2.27}, "neighbours": {"Mg1 and Mg2": "6 N at 2.27 to 2.30 Å [MgN₆ octahedron]", "Hf": "6 N (2 at 2.20 and 4 at 2.21 Å), 6 Mg (4 at 3.15 and 2 at 3.16 Å), 4 Zr at 3.20 Å and 2 Hf at 3.20 Å [HfN₆ octahedron, angles 87 to 93°]", "Zr": "6 N at 2.22 Å, 6 Mg (1 at 3.15, 2 at 3.16 and 3 at 3.17 Å), 2 Hf at 3.20 Å and 4 Zr (2 at 3.20 and 2 at 3.21 Å) [ZrN₆ octahedron]", "N1": "1 Hf at 2.20 Å, 2 Zr at 2.22 Å and 3 Mg (2 at 2.28 and 1 at 2.30 Å)", "N2": "3 Zr at 2.22 Å and 3 Mg at 2.28 Å", "N3": "2 Hf at 2.21 Å, 1 Zr at 2.22 Å and 3 Mg (1 at 2.27 and 2 at 2.29 Å)"}, "shortest_distances_of_other_pairs_Å": {"Mg–Mg": 3.2}, "lowest_mixture_of_other_formulas": [{"formula": "MgZrN2", "space_group": "I4_1/amd", "share_of_atoms": 0.667, "formation_energy_eV_per_atom": -1.609, "structure_is_from": "the Materials Project"}, {"formula": "MgHfN2", "space_group": "I4_1/amd", "share_of_atoms": 0.333, "formation_energy_eV_per_atom": -1.68, "structure_is_by_analogy": true}], "energy_above_that_mixture_meV_per_atom": 13}, "structure": {"cell": {"a": 13.804, "b": 3.203, "c": 6.319, "beta": 102.13}, "sites": [["Mg", "2a", 0, 0, 0], ["Mg", "4i", 0.3338, 0, 0.6666], ["Hf", "2c", 0, 0, 0.5], ["Zr", "4i", 0.3335, 0, 0.1674], ["N", "4i", 0.1631, 0, 0.5884], ["N", "4i", 0.1691, 0, 0.0769], ["N", "4i", 0.4979, 0, 0.2587]], "relaxed_in": "r²SCAN", "before_relaxation": {"source": "a calculated one from the Alexandria database", "space_group": "C2/m", "cell": {"a": 13.894, "b": 3.223, "c": 6.361, "beta": 102.17}, "sites": [["Mg", "2a", 0, 0, 0], ["Mg", "4i", 0.334, 0, 0.6665], ["Hf", "2c", 0, 0, 0.5], ["Zr", "4i", 0.3336, 0, 0.1676], ["N", "4i", 0.1628, 0, 0.5873], ["N", "4i", 0.1687, 0, 0.0779], ["N", "4i", 0.4981, 0, 0.2599]]}}, "notes_on_the_results": {"notes": ["Through its 6 N, Mg1 shares edges with 6 Mg, 2 Hf and 4 Zr, and corners with 4 Hf and 2 Zr. Through its 6 N, Mg2 shares edges with 6 Mg, 2 Hf and 4 Zr, and corners with 1 Hf and 5 Zr. Through its 6 N, Hf shares edges with 6 Mg, 2 Hf and 4 Zr, and corners with 6 Mg. Through its 6 N, Zr shares edges with 6 Mg, 2 Hf and 4 Zr, and corners with 6 Mg.", "No moments survive from a start with parallel spins.", "The band gap is indirect, from Γ to the zone-boundary point k = (1, 0, 0). The least direct gap lies at a point near k = (0.56, 0, 0.07). Here k is in the reciprocal axes of the conventional cell."]}, "run_times": {"relaxation_and_ground_state": ["The learned potential PET-MAD, first guess at the structure, which DFT may not use (12 atoms): 12 s on 4 vCPUs (Intel Xeon).", "r²SCAN single point, 3 runs (12 atoms): from 11 s (48 k-points) to 22 s (288 k-points) on 4 vCPUs (AMD EPYC), summing to 46 s.", "r²SCAN relaxation (12 atoms, 80 k-points, 5 steps): 14 s on 4 vCPUs (AMD EPYC).", "r²SCAN single point with band energies (12 atoms, 80 k-points, bands at 156 k-points): 7 s on 16 vCPUs (AMD EPYC).", "r²SCAN single point with band energies, 2 runs (12 atoms, 80 k-points): 10 s (bands at 26 k-points) and 13 s (bands at 79 k-points) on 4 vCPUs (AMD EPYC).", "r²SCAN+SOC single point with band energies (12 atoms, 48 k-points, bands at 12 k-points): 8 s on 16 vCPUs (AMD EPYC).", "Together these used 10 vCPU-minutes."]}}